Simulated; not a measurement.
{"property": "core-level binding energies and their shifts (XPS)", "surface": "α-cristobalite SiO₂(101) with 2.4 OSiMe₃ and 2.4 OH per nm²", "species": "benzaldehyde (benzaldehyde), adsorbed whole. No atom of it is within bonding distance of the surface. It accepts 1 hydrogen bond.", "structure_from": "r²SCAN+rVV10 in our DFT code relaxed it, after a search with a learned potential. It's the lowest structure found in which the adsorbate stays whole, but the search also met a lower product of a reaction. In that functional it lies at -0.80 eV from the clean slab and the free adsorbate.", "series": ["Core levels after adsorption of aldehydes and ketones on α-cristobalite SiO₂(101) with 2.4 OSiMe₃ and 2.4 OH per nm², changing the groups on the carbonyl", "Core levels after adsorption of substituted benzenes on α-cristobalite SiO₂(101) with 2.4 OSiMe₃ and 2.4 OH per nm², changing the substituent", "Core levels after adsorption of benzaldehyde on the metals, nitrides and oxides that meet in selective deposition, changing the surface"], "slab": "The slab was cut from the bulk crystal, with two sheets of tetrahedra. Its lowest layers are held at the bulk's places, and their cut bonds are capped with H. Its top was annealed with the learned potential PET-MAD-S 1.6, and r²SCAN+rVV10 then chose among several forms. SiMe₃ took the place of H in half of the silanols. Here its cell has 65 O, 36 Si, 54 H and 19 C in all, on 1.63 nm², which makes 0.61 of the added species per nm². The groups are crowded, and this is one of several ways to place them.", "definition": "A binding energy is the energy that takes one electron out of that atom's core shell, with the other electrons relaxed and the nuclei held, as in the main line of an X-ray photoelectron spectrum (XPS). It counts from the clean face's vacuum level, with the substrate's own lines held where they are on the clean face, as spectra are aligned in practice. A measured spectrum counts from the sample's Fermi level, and so lies several eV lower, so it's the distances between the lines here, the substrate's included, that compare with one. A shift is this line less the other, so that a positive one is a higher binding energy. Its initial-state part is the change in the depth of the shell's Kohn–Sham level without a hole, and its final-state part is the rest, which is negative where the hole is better screened. Satellites, multiplets and vibrations are left out.", "method": "Plane-wave PAW DFT in VASP 6.6.1, in r²SCAN, HSE06 and PBEsol, all on that one structure, with a cutoff of 450 eV, real-space projectors, Gaussian smearing of 0.05 eV, the Γ point, and the Coulomb kernel cut off across the vacuum. The PAW files are O, Si_GW, H and C. Each energy is the difference of two self-consistent total energies, with and without the hole (ΔSCF). The hole is spherical and has no spin, and the rest of the core is frozen. The runs have no spin. The electron leaves the slab. Our own classical correction turns the thin slab, with a hole in every cell, into a thick solid with one hole. It treats the hole as a charge in a layered dielectric (after Komsa and Pasquarello, Phys. Rev. Lett. 110, 095505, 2013), whose permittivity is the slab's own answer to a field in r²SCAN. With a hole the bands' fillings are held, with few or no empty bands, so VASP's warnings of too few bands and of their order are expected. The energy is minimised until a step gains under 3 meV, or for at most 16 steps (twice, if those still gain over 30), in PBEsol from the ground state's orbitals, and then in each other functional from the last one's. That aims at the state which grows out of the ground state, though where the hole pulls an empty level down, electrons can drift into it. Charges are Bader's, from critic2, and count the hole's own. They're only a rough guide to a shift, since a hole makes its atom's basin swell, and the border between two atoms of one element moves easily. So a species' gain of Bader electrons overstates what the hole draws from the slab, most of all where its atom is bonded to the surface. A bond here is a distance within about 0.4 Å of the sum of two covalent radii.", "scale": "The calculation gives only differences, so each functional is made to match one measured line of each element, which no shift depends on: O 1s at 539.9 eV in H2O gas (as given by Ozaki et al., 2016); C 1s at 290.84 eV in CH4 gas (as given by Wang and Chong, 2025); Si 2p3/2 at 107.1 eV in SiH4 gas (our estimate from the 107.3 eV that Ozaki et al., 2016 give for Si 2p, which we take for the doublet's centre).", "known_errors": "Our lab check was on OH, water and small molecules on oxides, half of them on TiO₂. r²SCAN missed 14 measured shifts between two lines of one element in one sample by 0.30 eV on average, or 11% of their mean size (HSE06 by 0.31 eV and PBEsol by 0.29 eV), and by 1.1 at most, and had the right sign in 14 of the 14 of 0.2 eV or more. It missed 4 distances between lines of unlike elements by 0.34 eV on average, or 0.16% (HSE06 by 0.26 eV and PBEsol by 0.53 eV), and by 0.5 at most. That met our own marks. It had no case like this one, with such a species on this sort of substrate, so these values' errors may be larger. On the molecules by which we chose the PAW files, r²SCAN's shifts differed on average from those of all-electron PySCF, whose whole core relaxes, by 0.03 eV for O (2%; 8 molecules; 0.05 eV in the final-state part alone), 0.05 eV for C (1%; 10 molecules; 0.03 eV in the final-state part alone) and 0.18 eV for Si (7%; 6 molecules; 0.11 eV in the final-state part alone). In tests on a few insulators and semiconductors, a line moved by 0.03 eV on average and 0.16 at most with the holes twice as far apart, at the same coverage (21 holes, in PBEsol); by 0.03 eV on average and 0.10 at most with a thicker slab (9 holes, in PBEsol); by 0.01 eV on average and 0.08 at most with a finer k-mesh (15 holes, in PBEsol); by 0.03 eV on average and 0.13 at most with a cutoff of 600 eV and exact projectors (9 holes, in r²SCAN). Between our thin slabs of one compound, the distance of the substrate's own lines from each other varies by up to about 0.4 eV (0.7 in SrTiO₃). No shift of a surface species from a free molecule was checked against measurements, and such a one also has the error of the face's vacuum level. The lines are for this coverage, and include the field of the species in the other cells. In three PBEsol tests outside metals, a quarter of the coverage moved a line by 0.14 to 0.37 eV, or 14 to 27% of the species' change to the vacuum level. A line also depends on its structure: bonds 0.02 Å shorter moved one molecule's Hf 4f by 0.22 eV.", "substrate": {"about": "Its own lines are of a hole on one atom near the clean slab's middle, which is only 7 Å under its outermost atoms, moved by their initial-state shifts to the mean of that element's atoms there.", "binding_energy_eV": {"Si 2p3/2": {"r²SCAN": 107.84, "HSE06": 107.87, "PBEsol": 107.58}, "O 1s": {"r²SCAN": 537.27, "HSE06": 537.23, "PBEsol": 537.22}}, "electronic_permittivity_in_the_slab's_middle_in_r²SCAN": 2.2, "change_of_the_vacuum_level_from_the_clean_face's_in_r²SCAN_eV": -0.42}, "lines": [{"line": "O 1s", "atom": "O1", "which_is": "O in benzaldehyde (which has no bond to the surface), bonded to C", "atoms_like_it_with_itself": 1, "bond_lengths_ang": {"C": [1.22]}, "hydrogen_bonds": ["accepted from O, 1.67 Å from the H"], "height_over_the_clean_face's_outermost_heavy_atom_ang": -1.2, "binding_energy_eV": {"r²SCAN": 537.09, "HSE06": 537.06, "PBEsol": 537.16}, "shifts": [{"from": "the substrate's own line", "eV": {"r²SCAN": -0.17, "HSE06": -0.16, "PBEsol": -0.06}, "initial-state_part_in_r²SCAN_eV": 0.54, "final-state_part_in_r²SCAN_eV": -0.71}, {"from": "free benzaldehyde's O bonded to C", "eV": {"r²SCAN": -0.3, "HSE06": -0.34, "PBEsol": -0.34}, "initial-state_part_in_r²SCAN_eV": 0.68, "final-state_part_in_r²SCAN_eV": -0.98}], "in_r²SCAN": {"bader_charge_without_and_with_the_hole_e": [-1.16, -0.7], "species'_gain_of_bader_electrons_with_the_hole": 0.1, "correction_for_the_hole's_images_already_included_eV": 2.27}}, {"line": "C 1s", "atom": "C2", "which_is": "C in benzaldehyde (which has no bond to the surface), bonded to H, O and C", "atoms_like_it_with_itself": 1, "bond_lengths_ang": {"H": [1.1], "O": [1.22], "C": [1.46]}, "height_over_the_clean_face's_outermost_heavy_atom_ang": -1.2, "doubt": "Its energy was slow to settle, probably as electrons drifted into a level that the hole pulls down. So every functional's value may include some or all of that transfer, and a measured line may be split, or lie higher. ", "binding_energy_eV": {"r²SCAN": 292.39, "HSE06": 292.61, "PBEsol": 292.28}, "shifts": [{"from": "free benzaldehyde's C bonded to H, O and C", "eV": {"r²SCAN": -0.65, "HSE06": -0.63, "PBEsol": -0.7}, "initial-state_part_in_r²SCAN_eV": 0.42, "final-state_part_in_r²SCAN_eV": -1.07}], "in_r²SCAN": {"bader_charge_without_and_with_the_hole_e": [0.92, -0.16], "species'_gain_of_bader_electrons_with_the_hole": 0.11, "correction_for_the_hole's_images_already_included_eV": 2.28}}, {"line": "C 1s", "atom": "C3", "which_is": "C in benzaldehyde (which has no bond to the surface), bonded to H and 2 C", "atoms_like_it_with_itself": 5, "bond_lengths_ang": {"H": [1.08], "C": [1.38, 1.4]}, "height_over_the_clean_face's_outermost_heavy_atom_ang": 2.3, "binding_energy_eV": {"r²SCAN": 290.24, "HSE06": 290.26, "PBEsol": 290.28}, "shifts": [{"from": "free benzaldehyde's C bonded to H and 2 C (the mean of 5 such atoms, at 290.73 eV in r²SCAN, which lie from 290.63 to 290.79)", "eV": {"r²SCAN": -0.5, "HSE06": -0.51, "PBEsol": -0.53}, "initial-state_part_in_r²SCAN_eV": 0.18, "final-state_part_in_r²SCAN_eV": -0.68}], "in_r²SCAN": {"bader_charge_without_and_with_the_hole_e": [-0.05, -1.24], "species'_gain_of_bader_electrons_with_the_hole": 0.07, "range_of_the_like_atoms'_initial-state_shifts_from_this_one_eV": [-0.05, 0.14], "correction_for_the_hole's_images_already_included_eV": 2.42}}, {"line": "C 1s", "atom": "C4", "which_is": "C in benzaldehyde (which has no bond to the surface), bonded to 3 C", "atoms_like_it_with_itself": 1, "bond_lengths_ang": {"C": [1.4, 1.4, 1.46]}, "height_over_the_clean_face's_outermost_heavy_atom_ang": 0.0, "binding_energy_eV": {"r²SCAN": 290.22, "HSE06": 290.25, "PBEsol": 290.29}, "shifts": [{"from": "free benzaldehyde's C bonded to 3 C", "eV": {"r²SCAN": -0.56, "HSE06": -0.58, "PBEsol": -0.6}, "initial-state_part_in_r²SCAN_eV": 0.22, "final-state_part_in_r²SCAN_eV": -0.78}], "in_r²SCAN": {"bader_charge_without_and_with_the_hole_e": [-0.13, -1.25], "species'_gain_of_bader_electrons_with_the_hole": 0.08, "correction_for_the_hole's_images_already_included_eV": 2.33}}], "agreement_of_the_functionals": {"shifts_whose_sign_they_agree_on": 4, "shifts_whose_sign_they_disagree_on": 0, "other_shifts_within_0.1_eV_of_zero_in_one_or_more": 1, "their_mean_span": "0.06 eV, or 13% of the shifts' mean size"}, "clean_face's_top_atoms'_binding_energies_in_r²SCAN_eV": ["C bonded to 3 H and Si, 0.0 Å deep: 289.00", "O bonded to H and Si, 3.3 Å deep: 537.76", "O bonded to 2 Si, 2.7 Å deep: 536.72", "C bonded to 3 H and Si, 0.8 Å deep: 288.84", "C bonded to 3 H and Si, 1.9 Å deep: 288.60"], "structure": {"about": "In Å, with z along the outward normal. The atoms with lines are numbered, and the rest of the species and the slab's nearest atoms follow.", "cell_ang": [[12.857, 0.0, 0.0], [-2.052, 12.692, 0.0], [0.0, 0.0, 25.0]], "atoms": ["O1 0.00 0.00 0.00", "C2 -0.73 0.98 0.01", "C3 -1.97 1.24 3.54", "C4 -1.47 1.42 1.19", "C -1.24 0.83 2.44", "C -2.94 2.24 3.40", "C -3.17 2.83 2.16", "C -2.43 2.42 1.06", "H -0.87 1.59 -0.90", "H -0.49 0.05 2.52", "H -1.79 0.79 4.51", "H -3.51 2.55 4.26", "H -3.92 3.60 2.06", "H -2.59 2.86 0.08", "H 0.88 -0.10 -1.42", "O -2.39 3.22 -2.18", "H -1.91 -1.56 0.55", "H -2.63 4.15 -2.13", "O 1.45 0.07 -2.20", "H -2.05 5.34 1.12", "O -1.61 1.11 -3.51", "H 2.29 1.21 0.98", "H -3.03 -1.40 1.90", "H -0.02 4.12 1.17", "H -4.57 0.49 0.39", "H 2.38 1.77 -0.69", "H -3.72 0.23 -1.13", "H -0.49 -2.95 -0.91", "H -0.03 -3.04 0.79", "H 2.75 -1.50 0.81", "O 1.37 3.87 -1.50", "Si -2.39 2.52 -3.65", "C 2.97 1.54 0.19", "C -2.80 -1.99 1.01", "H 2.85 -1.67 -0.92", "H -4.87 6.27 0.04", "H 1.49 3.33 1.60", "C 0.04 -3.56 -0.17"]}, "run_times": ["the ground state of a slab in VASP, in PBEsol and then r²SCAN and then HSE06, with its answer to a field (174 atoms): 1,300 s on 16 vCPUs (Intel Xeon).", "a core hole of a slab in VASP, in PBEsol and then r²SCAN and then HSE06, 4 runs (174 atoms): 1,227 to 1,531 s each on 16 vCPUs (AMD EPYC, Intel Xeon)."]}